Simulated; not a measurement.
{"formula": "Ni3Ir", "space_group": "Cmmm", "property": "relaxed structure and formation energy", "method": {"name": "r²SCAN", "program": "dft", "known_error": "On magnetic metals in our tests, it missed measured formation enthalpies by 0.08 eV per atom and volumes by 2% on average. Its competing phases and elements may have used any of our builds. Put on one zero, their energies agreed within 0.13 meV per atom in nine of ten, but about one magnetic run in fifty ended in another state."}, "notes": ["A learned potential took the relaxation's first steps, and DFT finished it. No distortion of lower symmetry was looked for, except any that an order of spins or orbitals brings, so the crystal may be unstable against one.", "The values with spin–orbit coupling rest on a further run, with no atom moved and the spins started along c. All the others leave it out.", "The hull is built from a list of measured and predicted phases of these elements, in the same method. Most of those were relaxed by a learned potential and then loosely by DFT, which in a few left the potential's cell as it was.", "In our tests the cohesive energies of 22 transition metals missed by 0.4 eV per atom on average, and a compound carries its elements' errors in proportion.", "The states at the Fermi level are averaged over about 0.1 eV.", "A label such as Ni1 counts that element's sites, in the structure's order.", "The formation energy is relative to ferromagnetic fcc Ni and fcc Ir.", "r²SCAN can give a metal moments that are too large, or that the real one lacks, and can choose the wrong order."], "structure": {"cell": {"a": 5.099, "b": 7.168, "c": 2.56}, "sites": [["Ni", "2a", 0, 0, 0], ["Ni", "4f", 0.25, 0.25, 0.5], ["Ir", "2b", 0.5, 0, 0]], "relaxed_in": "r²SCAN", "before_relaxation": {"source": "a calculated one from the Alexandria database", "space_group": "Cmmm", "cell": {"a": 5.139, "b": 7.193, "c": 2.6}, "sites": [["Ni", "2a", 0, 0, 0], ["Ni", "4f", 0.25, 0.25, 0.5], ["Ir", "2b", 0.5, 0, 0]]}}, "values": {"formation_energy_eV_per_atom": 0.014, "energy_above_hull_meV_per_atom": 25, "cohesive_energy_eV_per_atom": 5.26, "band_gap_eV": 0.0, "states_at_fermi_level_per_eV_per_atom": 1.0, "unenhanced_sommerfeld_coefficient_mJ_per_K2_per_mol_of_atoms": 2.36, "density_g_per_cm3": 13.07, "volume_Å3_per_atom": 11.69, "magnetic_order": "ferromagnetic", "kind_of_order_is_decided_in_this_method": true, "net_moment_μB_per_formula_unit": 2.52, "formation_energy_with_spin_orbit_eV_per_atom": 0.006, "band_gap_with_spin_orbit_eV": 0.0, "states_at_fermi_level_with_spin_orbit_per_eV_per_atom": 1.02, "dimensions_of_bonding": 3, "is_polar": false, "nearest_neighbours_Å": {"Ni–Ir": 2.54, "Ni–Ni": 2.54}, "neighbours": {"Ni1": "10 Ni (8 at 2.54 and 2 at 2.56 Å) and 2 Ir at 2.55 Å [cuboctahedron]", "Ni2": "8 Ni (4 at 2.54, 2 at 2.55 and 2 at 2.56 Å) and 4 Ir at 2.54 Å [cuboctahedron]", "Ir": "10 Ni (8 at 2.54 and 2 at 2.55 Å) and 2 Ir at 2.56 Å [cuboctahedron]"}, "lowest_mixture_of_other_formulas": [{"formula": "NiIr", "space_group": "I4_1/amd", "share_of_atoms": 0.5, "formation_energy_eV_per_atom": -0.021, "structure_is_from": "Alexandria"}, {"formula": "Ni", "share_of_atoms": 0.5}], "energy_above_that_mixture_meV_per_atom": 25}, "notes_on_the_results": {"notes": ["Another structure of this formula, one from Alexandria in space group Pnma, lies 10 meV per atom below the crystal. That structure has a formation energy of 0.004 eV per atom and 11.7 Å³ per atom, and is listed with 16 atoms in its primitive cell. On its own mesh of k-points, that structure's gap is zero in r²SCAN."]}, "run_times": {"relaxation_and_ground_state": ["The learned potential PET-OMat, first guess at the structure, which DFT may not use (4 atoms): 8 s on 4 vCPUs (Intel Xeon).", "r²SCAN single point, 16 runs: from 9 s (4 atoms, 960 k-points, light settings) to 37 s (8 atoms, 480 k-points, spin-polarised, light settings) on 4 vCPUs (AMD EPYC), summing to 5.9 min.", "r²SCAN single point, 6 runs (8 atoms, spin-polarised): from 8 s (8×8×8 k-mesh, light settings) to 25 s (880 k-points) on 16 vCPUs (AMD EPYC), summing to 77 s.", "r²SCAN relaxation, 6 runs (spin-polarised): from 10 s (4 atoms, 768 k-points, 6 steps) to 33 s (8 atoms, 880 k-points, 4 steps) on 16 vCPUs (AMD EPYC), summing to 2.2 min.", "r²SCAN relaxation (8 atoms, 420 k-points, spin-polarised, 6 steps): 68 s on 16 vCPUs (AMD EPYC).", "r²SCAN single point with band energies (4 atoms, 4,394 k-points, bands at 708 k-points, spin-polarised): 17 s on 16 vCPUs (AMD EPYC).", "r²SCAN single point with density of states (4 atoms, 3,456 k-points, spin-polarised): 22 s on 16 vCPUs (AMD EPYC).", "r²SCAN+SOC single point with density of states (4 atoms, 3,456 k-points): 45 s on 16 vCPUs (AMD EPYC).", "Together these used 2.0 vCPU-hours."]}}